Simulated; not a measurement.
{"material": "amorphous Er₂Si₂O₇ on GaN", "family": "amorphous insulators on GaN and silicon carbide", "design": {"channel": "GaN", "host": "Er", "guest": "Si", "share": 0.5, "nitrogen": 0}, "what": "one periodic stack of amorphous Er₂Si₂O₇ and GaN(0001), with two interfaces", "formula": "Er20Ga120H18N120O79Si20", "method": "Quenched from the melt with the learned potential PET-MAD, and partly relaxed in r²SCAN (our DFT code) with the channel's inner planes held. The barriers use this stack's line-up, HSE06 edges for the channel, and dielectric-dependent PBE0 edges for the vibrating glass. The channel is two mirrored halves, whose backs are capped with hydrogen and face each other across a gap.", "check_against_measurements": {"summary": "Barriers for holes were compared with 18 photoemission values from three groups, mostly of simple oxides on GaN. A change of insulator within one group's values was 0.63 eV off, against 1.03 eV for predicting no change, but among the metal oxides alone it was hardly better than predicting no change. Barriers for electrons failed the same check (1.6 eV off, no better than no change), and oxynitrides, the interface's own dipole and the other properties are unchecked.", "properties": {"barrier for holes": {"bar": "missed, with an error in a change of 0.63 eV, where 0.5 was allowed and predicting no change gives 1.03", "least_change_taken_as_resolved": "0.65 eV"}}, "failed": {"barrier for electrons": "an error in a change of 1.63 eV, against a bar of 0.50 and 1.60 for predicting no change"}}, "known_limit": "Against 12 measured cases on GaN and SiC, ten of this method's conduction edges were within about 0.8 eV, as often high as low. MgO's was about 3 eV too low, and that of an oxide of Al and Ti 1.5 eV too high. So a change in the barrier for electrons between insulators was no better than predicting none. Where our DFT code holds a lanthanide's 4f shell in the core, it uses pslibrary's PAW files with an added f projector. That projector was set by agreement with VASP, so a repeat in VASP isn't wholly independent.", "caveats": ["The learned potential treated Er as Y. DFT has Er with its 4f shell in the core, so the edges leave out any 4f levels.", "By our own rule, a cell is partly crystallised if its cations' strongest Bragg peak is over half a perfect crystal's. Glassy ones have 0.15 to 0.4 of it, and some lie between.", "The hybrid's gaps of these glasses can miss those of real films by about 2 eV either way. Silica's is 9.9 eV against a measured 8.9 (Afanas'ev and Stesmans, 2000), and MgO's barriers on GaN are 2.3 eV for holes and 0.1 for electrons, against a measured 1.2 and 2.8 (Supardan and colleagues, 2019)."], "against_photoemission": "This very pair wasn't compared. In the check's SiO₂ on GaN, the barrier for holes is within 0.1 eV of the median of 2 series of measurements (whose values span 1.2 eV). This design may miss by another amount.", "quench_ps": 13.8, "partly_crystallised": false, "strongest_bragg_peak_of_the_cations": 0.271, "barriers_ev": {"electrons": 2.741, "holes": 1.406}, "r2scan_gap_at_one_k_point_ev": 1.768, "largest_force_left_ev_angstrom": 0.061, "structure_from_learned_potential": {"lattice_angstrom": [[9.567, 5.524, 0.0], [-9.567, 5.524, 0.0], [0.0, 0.0, 45.779]], "sites_fractional": [["Ga", 0.0031, 0.5072, 0.6169], ["Ga", 0.1691, 0.8373, 0.6134], ["Ga", 0.9955, 0.997, 0.6121], ["Ga", 0.1698, 0.3364, 0.6152], ["Ga", 0.3341, 0.669, 0.6102], ["Ga", 0.3328, 0.1618, 0.607], ["Ga", 0.4953, 0.4995, 0.6129], ["Ga", 0.6663, 0.8319, 0.6137], ["Ga", 0.5057, 0.0005, 0.613], ["Ga", 0.6679, 0.3304, 0.6135], ["Ga", 0.8309, 0.6643, 0.606], ["Ga", 0.8341, 0.1683, 0.6125], ["N", 0.1658, 0.6713, 0.5989], ["N", 0.339, 0.9993, 0.5979], ["N", 0.1661, 0.1661, 0.5997], ["N", 0.33, 0.4984, 0.598], ["N", 0.5041, 0.8353, 0.5982], ["N", 0.5005, 0.3324, 0.5996], ["N", 0.6633, 0.6625, 0.5982], ["N", 0.8322, 0.0005, 0.5988], ["N", 0.6694, 0.1676, 0.5976], ["N", 0.8324, 0.4978, 0.5992], ["N", 0.9983, 0.8316, 0.5983], ["N", 0.0036, 0.3379, 0.6012], ["Ga", 0.1657, 0.6668, 0.5565], ["Ga", 0.3347, 0.9985, 0.5553], ["Ga", 0.1657, 0.1674, 0.556], ["Ga", 0.3322, 0.4993, 0.556], ["Ga", 0.501, 0.8342, 0.556], ["Ga", 0.5019, 0.3346, 0.556], ["Ga", 0.6648, 0.6665, 0.5554], ["Ga", 0.8323, 0.0001, 0.5563], ["Ga", 0.6669, 0.1664, 0.5559], ["Ga", 0.8338, 0.498, 0.556], ["Ga", 0.0013, 0.8341, 0.5553], ["Ga", 0.0009, 0.3346, 0.5575], ["N", 0.0, 0.5, 0.5422], ["N", 0.1667, 0.8333, 0.5422], ["N", 0.0, 0.0, 0.5422], ["N", 0.1667, 0.3333, 0.5422], ["N", 0.3333, 0.6667, 0.5422], ["N", 0.3333, 0.1667, 0.5422], ["N", 0.5, 0.5, 0.5422], ["N", 0.6667, 0.8333, 0.5422], ["N", 0.5, 0.0, 0.5422], ["N", 0.6667, 0.3333, 0.5422], ["N", 0.8333, 0.6667, 0.5422], ["N", 0.8333, 0.1667, 0.5422], ["Ga", 0.0, 0.5, 0.4994], ["Ga", 0.1667, 0.8333, 0.4994], ["Ga", 0.0, 0.0, 0.4994], ["Ga", 0.1667, 0.3333, 0.4994], ["Ga", 0.3333, 0.6667, 0.4994], ["Ga", 0.3333, 0.1667, 0.4994], ["Ga", 0.5, 0.5, 0.4994], ["Ga", 0.6667, 0.8333, 0.4994], ["Ga", 0.5, 0.0, 0.4994], ["Ga", 0.6667, 0.3333, 0.4994], ["Ga", 0.8333, 0.6667, 0.4994], ["Ga", 0.8333, 0.1667, 0.4994], ["N", 0.1667, 0.6667, 0.4854], ["N", 0.3333, 1.0, 0.4854], ["N", 0.1667, 0.1667, 0.4854], ["N", 0.3333, 0.5, 0.4854], ["N", 0.5, 0.8333, 0.4854], ["N", 0.5, 0.3333, 0.4854], ["N", 0.6667, 0.6667, 0.4854], ["N", 0.8333, 1.0, 0.4854], ["N", 0.6667, 0.1667, 0.4854], ["N", 0.8333, 0.5, 0.4854], ["N", 0.0, 0.8333, 0.4854], ["N", 1.0, 0.3333, 0.4854], ["Ga", 0.1667, 0.6667, 0.4427], ["Ga", 0.3333, 1.0, 0.4427], ["Ga", 0.1667, 0.1667, 0.4427], ["Ga", 0.3333, 0.5, 0.4427], ["Ga", 0.5, 0.8333, 0.4427], ["Ga", 0.5, 0.3333, 0.4427], ["Ga", 0.6667, 0.6667, 0.4427], ["Ga", 0.8333, 1.0, 0.4427], ["Ga", 0.6667, 0.1667, 0.4427], ["Ga", 0.8333, 0.5, 0.4427], ["Ga", 0.0, 0.8333, 0.4427], ["Ga", 1.0, 0.3333, 0.4427], ["N", 0.0, 0.5, 0.4287], ["N", 0.1667, 0.8333, 0.4287], ["N", 0.0, 0.0, 0.4287], ["N", 0.1667, 0.3333, 0.4287], ["N", 0.3333, 0.6667, 0.4287], ["N", 0.3333, 0.1667, 0.4287], ["N", 0.5, 0.5, 0.4287], ["N", 0.6667, 0.8333, 0.4287], ["N", 0.5, 0.0, 0.4287], ["N", 0.6667, 0.3333, 0.4287], ["N", 0.8333, 0.6667, 0.4287], ["N", 0.8333, 0.1667, 0.4287], ["Ga", 0.0, 0.5, 0.386], ["Ga", 0.1667, 0.8333, 0.386], ["Ga", 0.0, 0.0, 0.386], ["Ga", 0.1667, 0.3333, 0.386], ["Ga", 0.3333, 0.6667, 0.386], ["Ga", 0.3333, 0.1667, 0.386], ["Ga", 0.5, 0.5, 0.386], ["Ga", 0.6667, 0.8333, 0.386], ["Ga", 0.5, 0.0, 0.386], ["Ga", 0.6667, 0.3333, 0.386], ["Ga", 0.8333, 0.6667, 0.386], ["Ga", 0.8333, 0.1667, 0.386], ["N", 0.1667, 0.6667, 0.372], ["N", 0.3333, 1.0, 0.372], ["N", 0.1667, 0.1667, 0.372], ["N", 0.3333, 0.5, 0.372], ["N", 0.5, 0.8333, 0.372], ["N", 0.5, 0.3333, 0.372], ["N", 0.6667, 0.6667, 0.372], ["N", 0.8333, 1.0, 0.372], ["N", 0.6667, 0.1667, 0.372], ["N", 0.8333, 0.5, 0.372], ["N", 0.0, 0.8333, 0.372], ["N", 1.0, 0.3333, 0.372], ["H", 0.3333, 1.0, 0.3497], ["H", 0.1667, 0.1667, 0.3497], ["H", 0.3333, 0.5, 0.3497], ["H", 0.5, 0.8333, 0.3497], ["H", 0.6667, 0.6667, 0.3497], ["H", 0.6667, 0.1667, 0.3497], ["H", 0.8333, 0.5, 0.3497], ["H", 0.0, 0.8333, 0.3497], ["H", 1.0, 0.3333, 0.3497], ["Ga", 0.0031, 0.4951, 0.0012], ["Ga", 0.1686, 0.8293, 0.9961], ["Ga", 0.9985, 0.9945, 0.9956], ["Ga", 0.1703, 0.3256, 0.0003], ["Ga", 0.3362, 0.6652, 0.0051], ["Ga", 0.3357, 0.1623, 0.9978], ["Ga", 0.4996, 0.5006, 0.9987], ["Ga", 0.6709, 0.8337, 0.0008], ["Ga", 0.5011, 0.9961, 0.0028], ["Ga", 0.6685, 0.3307, 0.0014], ["Ga", 0.8362, 0.6612, 0.0008], ["Ga", 0.8365, 0.1676, 0.001], ["N", 0.1664, 0.6651, 0.014], ["N", 0.332, 0.9938, 0.0136], ["N", 0.1659, 0.1561, 0.0132], ["N", 0.3341, 0.4961, 0.0151], ["N", 0.5057, 0.8322, 0.0164], ["N", 0.5008, 0.3334, 0.0127], ["N", 0.6693, 0.6646, 0.0129], ["N", 0.8373, 0.9982, 0.0136], ["N", 0.6663, 0.1647, 0.015], ["N", 0.836, 0.4956, 0.015], ["N", 0.0021, 0.8303, 0.0121], ["N", 0.0078, 0.333, 0.0146], ["Ga", 0.1658, 0.6675, 0.0567], ["Ga", 0.3321, 0.9989, 0.0561], ["Ga", 0.166, 0.164, 0.0558], ["Ga", 0.3332, 0.4983, 0.0572], ["Ga", 0.5016, 0.834, 0.0581], ["Ga", 0.4993, 0.333, 0.0559], ["Ga", 0.6667, 0.6661, 0.0563], ["Ga", 0.8349, 0.9997, 0.0562], ["Ga", 0.6669, 0.1667, 0.0573], ["Ga", 0.8338, 0.4996, 0.0572], ["Ga", 0.0013, 0.8343, 0.0553], ["Ga", 0.0016, 0.3336, 0.0569], ["N", 0.0, 0.5, 0.0707], ["N", 0.1667, 0.8333, 0.0707], ["N", 0.0, 0.0, 0.0707], ["N", 0.1667, 0.3333, 0.0707], ["N", 0.3333, 0.6667, 0.0707], ["N", 0.3333, 0.1667, 0.0707], ["N", 0.5, 0.5, 0.0707], ["N", 0.6667, 0.8333, 0.0707], ["N", 0.5, 0.0, 0.0707], ["N", 0.6667, 0.3333, 0.0707], ["N", 0.8333, 0.6667, 0.0707], ["N", 0.8333, 0.1667, 0.0707], ["Ga", 0.0, 0.5, 0.1135], ["Ga", 0.1667, 0.8333, 0.1135], ["Ga", 0.0, 0.0, 0.1135], ["Ga", 0.1667, 0.3333, 0.1135], ["Ga", 0.3333, 0.6667, 0.1135], ["Ga", 0.3333, 0.1667, 0.1135], ["Ga", 0.5, 0.5, 0.1135], ["Ga", 0.6667, 0.8333, 0.1135], ["Ga", 0.5, 0.0, 0.1135], ["Ga", 0.6667, 0.3333, 0.1135], ["Ga", 0.8333, 0.6667, 0.1135], ["Ga", 0.8333, 0.1667, 0.1135], ["N", 0.1667, 0.6667, 0.1274], ["N", 0.3333, 1.0, 0.1274], ["N", 0.1667, 0.1667, 0.1274], ["N", 0.3333, 0.5, 0.1274], ["N", 0.5, 0.8333, 0.1274], ["N", 0.5, 0.3333, 0.1274], ["N", 0.6667, 0.6667, 0.1274], ["N", 0.8333, 1.0, 0.1274], ["N", 0.6667, 0.1667, 0.1274], ["N", 0.8333, 0.5, 0.1274], ["N", 0.0, 0.8333, 0.1274], ["N", 1.0, 0.3333, 0.1274], ["Ga", 0.1667, 0.6667, 0.1702], ["Ga", 0.3333, 1.0, 0.1702], ["Ga", 0.1667, 0.1667, 0.1702], ["Ga", 0.3333, 0.5, 0.1702], ["Ga", 0.5, 0.8333, 0.1702], ["Ga", 0.5, 0.3333, 0.1702], ["Ga", 0.6667, 0.6667, 0.1702], ["Ga", 0.8333, 1.0, 0.1702], ["Ga", 0.6667, 0.1667, 0.1702], ["Ga", 0.8333, 0.5, 0.1702], ["Ga", 0.0, 0.8333, 0.1702], ["Ga", 1.0, 0.3333, 0.1702], ["N", 0.0, 0.5, 0.1842], ["N", 0.1667, 0.8333, 0.1842], ["N", 0.0, 0.0, 0.1842], ["N", 0.1667, 0.3333, 0.1842], ["N", 0.3333, 0.6667, 0.1842], ["N", 0.3333, 0.1667, 0.1842], ["N", 0.5, 0.5, 0.1842], ["N", 0.6667, 0.8333, 0.1842], ["N", 0.5, 0.0, 0.1842], ["N", 0.6667, 0.3333, 0.1842], ["N", 0.8333, 0.6667, 0.1842], ["N", 0.8333, 0.1667, 0.1842], ["Ga", 0.0, 0.5, 0.2269], ["Ga", 0.1667, 0.8333, 0.2269], ["Ga", 0.0, 0.0, 0.2269], ["Ga", 0.1667, 0.3333, 0.2269], ["Ga", 0.3333, 0.6667, 0.2269], ["Ga", 0.3333, 0.1667, 0.2269], ["Ga", 0.5, 0.5, 0.2269], ["Ga", 0.6667, 0.8333, 0.2269], ["Ga", 0.5, 0.0, 0.2269], ["Ga", 0.6667, 0.3333, 0.2269], ["Ga", 0.8333, 0.6667, 0.2269], ["Ga", 0.8333, 0.1667, 0.2269], ["N", 0.1667, 0.6667, 0.2409], ["N", 0.3333, 1.0, 0.2409], ["N", 0.1667, 0.1667, 0.2409], ["N", 0.3333, 0.5, 0.2409], ["N", 0.5, 0.8333, 0.2409], ["N", 0.5, 0.3333, 0.2409], ["N", 0.6667, 0.6667, 0.2409], ["N", 0.8333, 1.0, 0.2409], ["N", 0.6667, 0.1667, 0.2409], ["N", 0.8333, 0.5, 0.2409], ["N", 0.0, 0.8333, 0.2409], ["N", 1.0, 0.3333, 0.2409], ["H", 0.3333, 1.0, 0.2632], ["H", 0.1667, 0.1667, 0.2632], ["H", 0.3333, 0.5, 0.2632], ["H", 0.5, 0.8333, 0.2632], ["H", 0.6667, 0.6667, 0.2632], ["H", 0.6667, 0.1667, 0.2632], ["H", 0.8333, 0.5, 0.2632], ["H", 0.0, 0.8333, 0.2632], ["H", 1.0, 0.3333, 0.2632], ["O", 0.3385, 0.6804, 0.6487], ["O", 0.9014, 0.2441, 0.8024], ["O", 0.1661, 0.8186, 0.9555], ["O", 0.9865, 0.0757, 0.7376], ["O", 0.6726, 0.7914, 0.6512], ["O", 0.6074, 0.9716, 0.8005], ["O", 0.5674, 0.2958, 0.8924], ["O", 0.8474, 0.192, 0.9629], ["O", 0.0094, 0.8132, 0.8942], ["Si", 0.8397, 0.4808, 0.9483], ["Er", 0.1953, 0.657, 0.9308], ["O", 0.9789, 0.9821, 0.6518], ["Si", 0.6276, 0.9996, 0.8375], ["O", 0.4197, 0.3523, 0.8592], ["O", 0.6121, 0.566, 0.893], ["Er", 0.8379, 0.0623, 0.9304], ["O", 0.2633, 0.7395, 0.6991], ["Er", 0.1921, 0.332, 0.8828], ["Si", 0.3346, 0.4145, 0.6739], ["O", 0.1206, 0.2563, 0.8335], ["O", 0.3385, 0.3703, 0.7961], ["O", 0.9915, 0.3641, 0.8579], ["Er", 0.951, 0.9978, 0.8679], ["Si", 0.0263, 0.3422, 0.8249], ["Er", 0.871, 0.8087, 0.729], ["O", 0.183, 0.8551, 0.8485], ["O", 0.9273, 0.323, 0.7085], ["O", 0.6806, 0.6921, 0.7053], ["O", 0.7833, 0.028, 0.8433], ["Si", 0.335, 0.4286, 0.9419], ["O", 0.6682, 0.7487, 0.8371], ["Er", 0.852, 0.0478, 0.7801], ["O", 0.169, 0.3455, 0.7469], ["O", 0.9961, 0.7964, 0.6901], ["Si", 0.0122, 0.6681, 0.7602], ["O", 0.7399, 0.3348, 0.7475], ["O", 0.8889, 0.6173, 0.7362], ["O", 0.7811, 0.8228, 0.7799], ["Er", 0.2634, 0.5543, 0.7672], ["O", 0.3593, 0.1431, 0.9589], ["O", 0.2616, 0.1609, 0.7423], ["O", 0.1097, 0.6079, 0.7492], ["Er", 0.0244, 0.595, 0.6989], ["O", 0.1874, 0.9277, 0.6482], ["O", 0.148, 0.6658, 0.8846], ["Si", 0.8598, 0.5601, 0.8205], ["O", 0.1335, 0.4893, 0.8098], ["O", 0.9917, 0.5059, 0.9597], ["O", 0.7807, 0.8658, 0.8993], ["Er", 0.3638, 0.1025, 0.8645], ["O", 0.4616, 0.4792, 0.6513], ["Er", 0.5609, 0.7482, 0.8819], ["O", 0.3584, 0.6977, 0.9654], ["O", 0.9837, 0.6382, 0.7961], ["Si", 0.2222, 0.2297, 0.8104], ["O", 0.4817, 0.521, 0.9588], ["Si", 0.3573, 0.6863, 0.6828], ["Si", 0.0766, 0.9335, 0.6701], ["Er", 0.4565, 0.9518, 0.7181], ["O", 0.498, 0.8677, 0.8533], ["O", 0.3243, 0.5319, 0.6941], ["O", 0.6979, 0.3441, 0.9603], ["O", 0.7441, 0.6047, 0.8109], ["Si", 0.4538, 0.9057, 0.7812], ["O", 0.7767, 0.3952, 0.8226], ["Si", 0.6686, 0.8058, 0.686], ["O", 0.8262, 0.6173, 0.9605], ["O", 0.2141, 0.3122, 0.9621], ["O", 0.7102, 0.1473, 0.9062], ["O", 0.4291, 0.7996, 0.7547], ["Er", 0.1827, 0.0083, 0.9304], ["O", 0.4601, 0.7998, 0.9171], ["Er", 0.9698, 0.1535, 0.6884], ["O", 0.0998, 0.1322, 0.7859], ["Si", 0.7853, 0.7718, 0.8132], ["O", 0.0039, 0.5475, 0.6544], ["O", 0.3561, 0.0147, 0.9058], ["O", 0.6644, 0.1521, 0.7004], ["O", 0.375, 0.3518, 0.9145], ["O", 0.0747, 0.8377, 0.7596], ["Er", 0.8088, 0.6994, 0.9178], ["O", 0.1807, 0.323, 0.6564], ["Er", 0.54, 0.1464, 0.932], ["O", 0.5127, 0.9737, 0.9621], ["Er", 0.1495, 0.9108, 0.8032], ["O", 0.3689, 0.569, 0.8616], ["O", 0.4828, 0.0507, 0.7653], ["Er", 0.286, 0.6878, 0.8377], ["O", 0.7972, 0.9522, 0.6982], ["Si", 0.7829, 0.2456, 0.7269], ["O", 0.5378, 0.0254, 0.6524], ["O", 0.6769, 0.3059, 0.6527], ["Er", 0.4838, 0.5353, 0.8255], ["Er", 0.7785, 0.3079, 0.8748], ["O", 0.5183, 0.8041, 0.6931], ["O", 0.9308, 0.6239, 0.8522], ["Si", 0.5001, 0.8264, 0.9509], ["Si", 0.1377, 0.1908, 0.7514], ["O", 0.4057, 0.6509, 0.8036], ["O", 0.257, 0.4921, 0.9217], ["O", 0.6086, 0.1369, 0.8413], ["O", 0.7587, 0.1197, 0.7497], ["Si", 0.6729, 0.1666, 0.6645], ["O", 0.9824, 0.9755, 0.9549], ["O", 0.992, 0.1685, 0.8973], ["O", 0.6496, 0.8389, 0.9595], ["O", 0.8416, 0.4982, 0.9132], ["O", 0.3806, 0.079, 0.7024], ["Si", 0.2991, 0.158, 0.708], ["Si", 0.0683, 0.7421, 0.8711], ["O", 0.3598, 0.3144, 0.6956], ["O", 0.1812, 0.1066, 0.8819], ["O", 0.8175, 0.165, 0.6536], ["O", 0.2724, 0.123, 0.8209], ["Si", 0.5035, 0.3997, 0.8903], ["Er", 0.686, 0.2248, 0.7881], ["O", 0.3185, 0.8503, 0.8022], ["O", 0.9443, 0.8761, 0.8249], ["O", 0.1446, 0.0735, 0.6914]]}, "structure_after_r2scan": {"lattice_angstrom": [[9.567, 5.524, 0.0], [-9.567, 5.524, 0.0], [0.0, 0.0, 45.779]], "sites_fractional": [["Ga", 0.003, 0.5105, 0.6181], ["Ga", 0.1692, 0.8394, 0.6142], ["Ga", 0.9951, 0.9986, 0.6125], ["Ga", 0.1692, 0.3371, 0.6155], ["Ga", 0.334, 0.6706, 0.611], ["Ga", 0.3315, 0.1613, 0.6081], ["Ga", 0.4951, 0.4999, 0.613], ["Ga", 0.6659, 0.8327, 0.6142], ["Ga", 0.5053, 0.0008, 0.6134], ["Ga", 0.6672, 0.3311, 0.6138], ["Ga", 0.8312, 0.665, 0.6068], ["Ga", 0.8333, 0.1692, 0.6133], ["N", 0.1657, 0.6727, 0.5993], ["N", 0.3386, 0.9996, 0.5981], ["N", 0.166, 0.1673, 0.5998], ["N", 0.3297, 0.5002, 0.5984], ["N", 0.5043, 0.836, 0.5984], ["N", 0.4994, 0.3323, 0.5998], ["N", 0.6636, 0.664, 0.5986], ["N", 0.8316, 0.0015, 0.5991], ["N", 0.6691, 0.1683, 0.5978], ["N", 0.8324, 0.4985, 0.5995], ["N", 0.9984, 0.8331, 0.5987], ["N", 0.0029, 0.3395, 0.6018], ["Ga", 0.1657, 0.6671, 0.5569], ["Ga", 0.3346, 0.9987, 0.5557], ["Ga", 0.1658, 0.1677, 0.5562], ["Ga", 0.332, 0.4997, 0.5563], ["Ga", 0.501, 0.8343, 0.5563], ["Ga", 0.5014, 0.3342, 0.5563], ["Ga", 0.665, 0.6667, 0.5557], ["Ga", 0.8321, 0.0003, 0.5566], ["Ga", 0.667, 0.1664, 0.5562], ["Ga", 0.8339, 0.4981, 0.5563], ["Ga", 0.0012, 0.8342, 0.5557], ["Ga", 0.0007, 0.335, 0.5579], ["N", 0.0, 0.5, 0.5422], ["N", 0.1667, 0.8333, 0.5422], ["N", 0.0, 0.0, 0.5422], ["N", 0.1667, 0.3333, 0.5422], ["N", 0.3333, 0.6667, 0.5422], ["N", 0.3333, 0.1667, 0.5422], ["N", 0.5, 0.5, 0.5422], ["N", 0.6667, 0.8333, 0.5422], ["N", 0.5, 0.0, 0.5422], ["N", 0.6667, 0.3333, 0.5422], ["N", 0.8333, 0.6667, 0.5422], ["N", 0.8333, 0.1667, 0.5422], ["Ga", 0.0, 0.5, 0.4994], ["Ga", 0.1667, 0.8333, 0.4994], ["Ga", 0.0, 0.0, 0.4994], ["Ga", 0.1667, 0.3333, 0.4994], ["Ga", 0.3333, 0.6667, 0.4994], ["Ga", 0.3333, 0.1667, 0.4994], ["Ga", 0.5, 0.5, 0.4994], ["Ga", 0.6667, 0.8333, 0.4994], ["Ga", 0.5, 0.0, 0.4994], ["Ga", 0.6667, 0.3333, 0.4994], ["Ga", 0.8333, 0.6667, 0.4994], ["Ga", 0.8333, 0.1667, 0.4994], ["N", 0.1667, 0.6667, 0.4854], ["N", 0.3333, 1.0, 0.4854], ["N", 0.1667, 0.1667, 0.4854], ["N", 0.3333, 0.5, 0.4854], ["N", 0.5, 0.8333, 0.4854], ["N", 0.5, 0.3333, 0.4854], ["N", 0.6667, 0.6667, 0.4854], ["N", 0.8333, 1.0, 0.4854], ["N", 0.6667, 0.1667, 0.4854], ["N", 0.8333, 0.5, 0.4854], ["N", 0.0, 0.8333, 0.4854], ["N", 1.0, 0.3333, 0.4854], ["Ga", 0.1667, 0.6667, 0.4427], ["Ga", 0.3333, 1.0, 0.4427], ["Ga", 0.1667, 0.1667, 0.4427], ["Ga", 0.3333, 0.5, 0.4427], ["Ga", 0.5, 0.8333, 0.4427], ["Ga", 0.5, 0.3333, 0.4427], ["Ga", 0.6667, 0.6667, 0.4427], ["Ga", 0.8333, 1.0, 0.4427], ["Ga", 0.6667, 0.1667, 0.4427], ["Ga", 0.8333, 0.5, 0.4427], ["Ga", 0.0, 0.8333, 0.4427], ["Ga", 1.0, 0.3333, 0.4427], ["N", 0.0, 0.5, 0.4287], ["N", 0.1667, 0.8333, 0.4287], ["N", 0.0, 0.0, 0.4287], ["N", 0.1667, 0.3333, 0.4287], ["N", 0.3333, 0.6667, 0.4287], ["N", 0.3333, 0.1667, 0.4287], ["N", 0.5, 0.5, 0.4287], ["N", 0.6667, 0.8333, 0.4287], ["N", 0.5, 0.0, 0.4287], ["N", 0.6667, 0.3333, 0.4287], ["N", 0.8333, 0.6667, 0.4287], ["N", 0.8333, 0.1667, 0.4287], ["Ga", 0.0, 0.5, 0.386], ["Ga", 0.1667, 0.8333, 0.386], ["Ga", 0.0, 0.0, 0.386], ["Ga", 0.1667, 0.3333, 0.386], ["Ga", 0.3333, 0.6667, 0.386], ["Ga", 0.3333, 0.1667, 0.386], ["Ga", 0.5, 0.5, 0.386], ["Ga", 0.6667, 0.8333, 0.386], ["Ga", 0.5, 0.0, 0.386], ["Ga", 0.6667, 0.3333, 0.386], ["Ga", 0.8333, 0.6667, 0.386], ["Ga", 0.8333, 0.1667, 0.386], ["N", 0.1667, 0.6667, 0.372], ["N", 0.3333, 1.0, 0.372], ["N", 0.1667, 0.1667, 0.372], ["N", 0.3333, 0.5, 0.372], ["N", 0.5, 0.8333, 0.372], ["N", 0.5, 0.3333, 0.372], ["N", 0.6667, 0.6667, 0.372], ["N", 0.8333, 1.0, 0.372], ["N", 0.6667, 0.1667, 0.372], ["N", 0.8333, 0.5, 0.372], ["N", 0.0, 0.8333, 0.372], ["N", 1.0, 0.3333, 0.372], ["H", 0.3333, 1.0, 0.3497], ["H", 0.1667, 0.1667, 0.3497], ["H", 0.3333, 0.5, 0.3497], ["H", 0.5, 0.8333, 0.3497], ["H", 0.6667, 0.6667, 0.3497], ["H", 0.6667, 0.1667, 0.3497], ["H", 0.8333, 0.5, 0.3497], ["H", 0.0, 0.8333, 0.3497], ["H", 1.0, 0.3333, 0.3497], ["Ga", 0.0007, 0.4972, 0.0006], ["Ga", 0.1667, 0.832, 0.996], ["Ga", 0.996, 0.9961, 0.9953], ["Ga", 0.168, 0.3277, 0.0005], ["Ga", 0.3344, 0.6679, 0.0043], ["Ga", 0.3329, 0.1642, 0.9977], ["Ga", 0.497, 0.5029, 0.9987], ["Ga", 0.669, 0.8363, 0.0005], ["Ga", 0.5001, 0.9992, 0.0023], ["Ga", 0.6671, 0.333, 0.001], ["Ga", 0.834, 0.6638, 0.0005], ["Ga", 0.836, 0.1696, 0.0009], ["N", 0.1646, 0.667, 0.0137], ["N", 0.3312, 0.9963, 0.0134], ["N", 0.1639, 0.1581, 0.0131], ["N", 0.3324, 0.4991, 0.015], ["N", 0.5038, 0.8347, 0.0159], ["N", 0.4993, 0.3355, 0.0124], ["N", 0.6673, 0.6669, 0.0128], ["N", 0.8356, 0.9998, 0.0136], ["N", 0.6656, 0.1672, 0.0147], ["N", 0.8343, 0.498, 0.0147], ["N", 0.0004, 0.8319, 0.0121], ["N", 0.0064, 0.3362, 0.0146], ["Ga", 0.1654, 0.6675, 0.0565], ["Ga", 0.332, 0.9992, 0.056], ["Ga", 0.1657, 0.1642, 0.0557], ["Ga", 0.333, 0.499, 0.0571], ["Ga", 0.5014, 0.8343, 0.0578], ["Ga", 0.4991, 0.3333, 0.0558], ["Ga", 0.6665, 0.6666, 0.0561], ["Ga", 0.8348, 1.0, 0.0561], ["Ga", 0.6667, 0.1669, 0.057], ["Ga", 0.8336, 0.4998, 0.057], ["Ga", 0.001, 0.8345, 0.0553], ["Ga", 0.0016, 0.3342, 0.0568], ["N", 0.0, 0.5, 0.0707], ["N", 0.1667, 0.8333, 0.0707], ["N", 0.0, 0.0, 0.0707], ["N", 0.1667, 0.3333, 0.0707], ["N", 0.3333, 0.6667, 0.0707], ["N", 0.3333, 0.1667, 0.0707], ["N", 0.5, 0.5, 0.0707], ["N", 0.6667, 0.8333, 0.0707], ["N", 0.5, 0.0, 0.0707], ["N", 0.6667, 0.3333, 0.0707], ["N", 0.8333, 0.6667, 0.0707], ["N", 0.8333, 0.1667, 0.0707], ["Ga", 0.0, 0.5, 0.1135], ["Ga", 0.1667, 0.8333, 0.1135], ["Ga", 0.0, 0.0, 0.1135], ["Ga", 0.1667, 0.3333, 0.1135], ["Ga", 0.3333, 0.6667, 0.1135], ["Ga", 0.3333, 0.1667, 0.1135], ["Ga", 0.5, 0.5, 0.1135], ["Ga", 0.6667, 0.8333, 0.1135], ["Ga", 0.5, 0.0, 0.1135], ["Ga", 0.6667, 0.3333, 0.1135], ["Ga", 0.8333, 0.6667, 0.1135], ["Ga", 0.8333, 0.1667, 0.1135], ["N", 0.1667, 0.6667, 0.1274], ["N", 0.3333, 1.0, 0.1274], ["N", 0.1667, 0.1667, 0.1274], ["N", 0.3333, 0.5, 0.1274], ["N", 0.5, 0.8333, 0.1274], ["N", 0.5, 0.3333, 0.1274], ["N", 0.6667, 0.6667, 0.1274], ["N", 0.8333, 1.0, 0.1274], ["N", 0.6667, 0.1667, 0.1274], ["N", 0.8333, 0.5, 0.1274], ["N", 0.0, 0.8333, 0.1274], ["N", 1.0, 0.3333, 0.1274], ["Ga", 0.1667, 0.6667, 0.1702], ["Ga", 0.3333, 1.0, 0.1702], ["Ga", 0.1667, 0.1667, 0.1702], ["Ga", 0.3333, 0.5, 0.1702], ["Ga", 0.5, 0.8333, 0.1702], ["Ga", 0.5, 0.3333, 0.1702], ["Ga", 0.6667, 0.6667, 0.1702], ["Ga", 0.8333, 1.0, 0.1702], ["Ga", 0.6667, 0.1667, 0.1702], ["Ga", 0.8333, 0.5, 0.1702], ["Ga", 0.0, 0.8333, 0.1702], ["Ga", 1.0, 0.3333, 0.1702], ["N", 0.0, 0.5, 0.1842], ["N", 0.1667, 0.8333, 0.1842], ["N", 0.0, 0.0, 0.1842], ["N", 0.1667, 0.3333, 0.1842], ["N", 0.3333, 0.6667, 0.1842], ["N", 0.3333, 0.1667, 0.1842], ["N", 0.5, 0.5, 0.1842], ["N", 0.6667, 0.8333, 0.1842], ["N", 0.5, 0.0, 0.1842], ["N", 0.6667, 0.3333, 0.1842], ["N", 0.8333, 0.6667, 0.1842], ["N", 0.8333, 0.1667, 0.1842], ["Ga", 0.0, 0.5, 0.2269], ["Ga", 0.1667, 0.8333, 0.2269], ["Ga", 0.0, 0.0, 0.2269], ["Ga", 0.1667, 0.3333, 0.2269], ["Ga", 0.3333, 0.6667, 0.2269], ["Ga", 0.3333, 0.1667, 0.2269], ["Ga", 0.5, 0.5, 0.2269], ["Ga", 0.6667, 0.8333, 0.2269], ["Ga", 0.5, 0.0, 0.2269], ["Ga", 0.6667, 0.3333, 0.2269], ["Ga", 0.8333, 0.6667, 0.2269], ["Ga", 0.8333, 0.1667, 0.2269], ["N", 0.1667, 0.6667, 0.2409], ["N", 0.3333, 1.0, 0.2409], ["N", 0.1667, 0.1667, 0.2409], ["N", 0.3333, 0.5, 0.2409], ["N", 0.5, 0.8333, 0.2409], ["N", 0.5, 0.3333, 0.2409], ["N", 0.6667, 0.6667, 0.2409], ["N", 0.8333, 1.0, 0.2409], ["N", 0.6667, 0.1667, 0.2409], ["N", 0.8333, 0.5, 0.2409], ["N", 0.0, 0.8333, 0.2409], ["N", 1.0, 0.3333, 0.2409], ["H", 0.3333, 1.0, 0.2632], ["H", 0.1667, 0.1667, 0.2632], ["H", 0.3333, 0.5, 0.2632], ["H", 0.5, 0.8333, 0.2632], ["H", 0.6667, 0.6667, 0.2632], ["H", 0.6667, 0.1667, 0.2632], ["H", 0.8333, 0.5, 0.2632], ["H", 0.0, 0.8333, 0.2632], ["H", 1.0, 0.3333, 0.2632], ["O", 0.341, 0.6985, 0.6492], ["O", 0.8922, 0.246, 0.8039], ["O", 0.1641, 0.8241, 0.9553], ["O", 0.9876, 0.0971, 0.7377], ["O", 0.6706, 0.7974, 0.6521], ["O", 0.6035, 0.9858, 0.8024], ["O", 0.559, 0.3048, 0.893], ["O", 0.8551, 0.1975, 0.9631], ["O", 0.0054, 0.819, 0.896], ["Si", 0.8339, 0.4856, 0.9474], ["Er", 0.188, 0.6613, 0.9308], ["O", 0.9794, 0.9901, 0.6522], ["Si", 0.6168, 0.0123, 0.8394], ["O", 0.4135, 0.3636, 0.8594], ["O", 0.6091, 0.5784, 0.8931], ["Er", 0.8249, 0.0715, 0.929], ["O", 0.2654, 0.7493, 0.7001], ["Er", 0.184, 0.3363, 0.8841], ["Si", 0.3351, 0.4204, 0.674], ["O", 0.1114, 0.2658, 0.8354], ["O", 0.3322, 0.3825, 0.7985], ["O", 0.9766, 0.3712, 0.8588], ["Er", 0.9431, 0.0106, 0.8687], ["Si", 0.0161, 0.3505, 0.8263], ["Er", 0.8692, 0.8194, 0.7299], ["O", 0.1753, 0.8688, 0.8498], ["O", 0.9236, 0.3165, 0.709], ["O", 0.6815, 0.7005, 0.7064], ["O", 0.7665, 0.036, 0.8494], ["Si", 0.3285, 0.4363, 0.942], ["O", 0.6603, 0.7623, 0.8355], ["Er", 0.8536, 0.0604, 0.7792], ["O", 0.1743, 0.368, 0.748], ["O", 0.9993, 0.8078, 0.691], ["Si", 0.0095, 0.6827, 0.7608], ["O", 0.7458, 0.3436, 0.7482], ["O", 0.8885, 0.6324, 0.7363], ["O", 0.7814, 0.8369, 0.779], ["Er", 0.2553, 0.5687, 0.7696], ["O", 0.3511, 0.1451, 0.9586], ["O", 0.2598, 0.1772, 0.7434], ["O", 0.1076, 0.6237, 0.7496], ["Er", 0.0314, 0.6215, 0.6994], ["O", 0.1881, 0.9385, 0.6483], ["O", 0.145, 0.6759, 0.885], ["Si", 0.8552, 0.5712, 0.8207], ["O", 0.124, 0.4978, 0.8112], ["O", 0.9873, 0.5128, 0.959], ["O", 0.7798, 0.8753, 0.8995], ["Er", 0.3528, 0.1156, 0.8653], ["O", 0.4623, 0.4836, 0.6514], ["Er", 0.565, 0.7671, 0.8805], ["O", 0.3542, 0.7073, 0.9646], ["O", 0.9813, 0.6524, 0.7967], ["Si", 0.2132, 0.2411, 0.8118], ["O", 0.4748, 0.5281, 0.9592], ["Si", 0.3593, 0.6969, 0.6833], ["Si", 0.0782, 0.9445, 0.6707], ["Er", 0.4566, 0.9599, 0.7202], ["O", 0.4854, 0.878, 0.8542], ["O", 0.3269, 0.5411, 0.6931], ["O", 0.6939, 0.347, 0.9599], ["O", 0.742, 0.6189, 0.8112], ["Si", 0.4493, 0.9181, 0.7829], ["O", 0.7725, 0.4059, 0.8218], ["Si", 0.6687, 0.8133, 0.6869], ["O", 0.8199, 0.6215, 0.96], ["O", 0.2106, 0.3171, 0.9622], ["O", 0.7029, 0.1584, 0.9075], ["O", 0.4225, 0.8101, 0.7565], ["Er", 0.1739, 0.0094, 0.9305], ["O", 0.4635, 0.809, 0.9162], ["Er", 0.968, 0.1597, 0.689], ["O", 0.0939, 0.1522, 0.7863], ["Si", 0.781, 0.7849, 0.8126], ["O", 0.0063, 0.5616, 0.6553], ["O", 0.3486, 0.0239, 0.9054], ["O", 0.6588, 0.156, 0.7011], ["O", 0.3697, 0.3641, 0.9142], ["O", 0.0698, 0.8519, 0.7609], ["Er", 0.8044, 0.7086, 0.918], ["O", 0.1809, 0.3278, 0.6566], ["Er", 0.528, 0.1522, 0.9315], ["O", 0.512, 0.9832, 0.9613], ["Er", 0.143, 0.919, 0.805], ["O", 0.3687, 0.5852, 0.8625], ["O", 0.4816, 0.0622, 0.7662], ["Er", 0.2824, 0.6992, 0.8393], ["O", 0.7994, 0.9591, 0.6989], ["Si", 0.7802, 0.2485, 0.7275], ["O", 0.5359, 0.0289, 0.6527], ["O", 0.6761, 0.3087, 0.653], ["Er", 0.4752, 0.5484, 0.8266], ["Er", 0.7663, 0.313, 0.8754], ["O", 0.5194, 0.8138, 0.6944], ["O", 0.9259, 0.6359, 0.8525], ["Si", 0.498, 0.8343, 0.9502], ["Si", 0.1381, 0.2118, 0.752], ["O", 0.3967, 0.6627, 0.8052], ["O", 0.2455, 0.4968, 0.9225], ["O", 0.5989, 0.1502, 0.8428], ["O", 0.7485, 0.1202, 0.7503], ["Si", 0.6708, 0.1692, 0.6652], ["O", 0.9796, 0.9758, 0.9549], ["O", 0.9845, 0.1784, 0.898], ["O", 0.6467, 0.8461, 0.9594], ["O", 0.8343, 0.5041, 0.9125], ["O", 0.3734, 0.0809, 0.705], ["Si", 0.2965, 0.1656, 0.7096], ["Si", 0.0628, 0.7509, 0.8719], ["O", 0.3595, 0.3201, 0.6957], ["O", 0.173, 0.1179, 0.8833], ["O", 0.8154, 0.1672, 0.6543], ["O", 0.2573, 0.1293, 0.8221], ["Si", 0.4988, 0.412, 0.8903], ["Er", 0.6844, 0.2335, 0.7885], ["O", 0.313, 0.8635, 0.8038], ["O", 0.9378, 0.8933, 0.8251], ["O", 0.1423, 0.0814, 0.6926]]}, "definitions": "The barrier for holes is the channel's valence edge less the insulator's, and that for electrons is the insulator's conduction edge less the channel's. By our own rule, the glass's valence edge passes over one filled level for every 20 anions, which in oxides usually puts it 0.2 to 0.7 eV under the highest, and with nitrogen can put it further. Its conduction edge passes over up to as many empty levels that are spread over fewer than ten atoms.", "run_times": ["r²SCAN and HSE06 on the channel's crystal in our DFT code (4 atoms): 11 s on 16 vCPUs (Intel Xeon).", "melt, quench and vibrations of the glass with PET-MAD, 6 runs (110 atoms): 1,765 to 1,879 s each on 4 vCPUs (AMD EPYC).", "r²SCAN relaxation of the glass in our DFT code, 6 runs (110 atoms): 159 to 420 s each on 16 vCPUs (AMD EPYC, Intel Xeon).", "levels of the glass in our DFT code, once with HSE06 and twice with dielectric-dependent PBE0, 6 runs (110 atoms): 327 to 532 s each on 16 vCPUs (AMD EPYC, Intel Xeon).", "melt and quench of the insulator on the channel with PET-MAD, 10 runs (287 atoms): 1,208 to 2,146 s each on 16 vCPUs (AMD EPYC, Intel Xeon).", "r²SCAN relaxation of the stack in our DFT code, 10 runs (377 atoms): 475 to 1,125 s each on 16 vCPUs (AMD EPYC, Intel Xeon)."]}